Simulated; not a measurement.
{"formula": "Tl2Cr3O12", "space_group": "Pbcn", "property": "band gap", "method": {"name": "HSE06, without phonons or spin–orbit coupling, but for the values that name the coupling", "program": "dft", "known_error": "We have no test on chromates, and in our tests on 35 oxides of other early transition metals with wide gaps, HSE06 lay 1.0 eV above the measured edge of absorption on average."}, "notes": ["The chromate ion also absorbs light below this gap, by an excitation within the ion, so the gap is no edge of absorption.", "The change that spin–orbit coupling makes to the gap is from HSE06 made self-consistent with it."], "structure": {"cell": {"a": 12.932, "b": 8.74, "c": 8.787}, "sites": [["Tl", "8d", 0.0931, 0.2472, 0.1034], ["Cr", "4c", 0, 0.6075, 0.25], ["Cr", "8d", 0.1679, 0.1168, 0.4701], ["O", "8d", 0.072, 0.2811, 0.8577], ["O", "8d", 0.0735, 0.5, 0.6431], ["O", "8d", 0.0834, 0.2218, 0.3583], ["O", "8d", 0.0996, 0.0056, 0.583], ["O", "8d", 0.2386, 0.2326, 0.5765], ["O", "8d", 0.2392, 0.0179, 0.3652]], "relaxed_in": "r²SCAN", "starting_structure": "a measured one from the Crystallography Open Database"}, "values": {"band_gap_eV": 3.12, "gap_type": "direct", "valence_top_at": "Γ", "conduction_bottom_at": "Γ", "least_direct_gap_eV": 3.12, "band_gap_with_spin_orbit_eV": 3.12, "least_direct_gap_with_spin_orbit_eV": 3.12}, "ground_state": {"method": "r²SCAN", "program": "dft", "energy_above_hull_meV_per_atom": 15, "band_gap_eV": 2.15, "band_gap_with_spin_orbit_eV": 2.15, "magnetic_order": "none"}, "run_times": {"this_property": ["HSE06 single point with band energies (68 atoms, 8 k-points, bands at 4 k-points): 1.8 min on 32 vCPUs (Intel Xeon).", "HSE06 single point (68 atoms, 4 k-points): 77 s on 32 vCPUs (Intel Xeon).", "HSE06+SOC single point (68 atoms, 4 k-points): 3.9 min on 32 vCPUs (Intel Xeon).", "Together these used 3.7 vCPU-hours."]}}